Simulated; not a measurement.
{"material": "amorphous Al₆₆B₂₃Si₁₁ oxide", "family": "silicate glasses and oxynitrides", "design": {"base": "Al", "second": "Si", "second_percent": 11, "third": "B", "third_percent": 23, "fourth": null, "fourth_percent": 0, "nitrogen": 0}, "nominal_atomic_percent": {"Al": 25.83, "B": 9.0, "O": 60.86, "Si": 4.31}, "method": "One cell of this glass, which learned potentials quenched from the melt and DFT then relaxed. One cell's values scatter about the glass's. Springs kept the hot anions from pairing. So fast a quench leaves more disorder than a real glass has, and the composition may really crystallise or unmix. VASP then calculated the cells in r²SCAN+rVV10 at one k-point, without spin. A cell counts as relaxed if no force is over 0.15 eV/Å. A learned potential proposes how the ions follow a strain or a field, and directions in which it slides are pinned. That can leave one cell's modulus a fifth too high. The moduli are Voigt's averages, an upper bound. Neighbours are counted within 1.32 times the cation's usual distance to its three nearest anions, and their means are over the cations. The mean bond length averages each kind of bond's median. The formation energy is from the elements' crystals and molecules, whose runs had their own cutoff and k-meshes, with no correction. The electrons' responses are plain r²SCAN's. The spectrum is of independent electrons on a finer mesh, with the empty bands raised by HSE06's shift. Tauc's line is fitted where α is 30,000 to 200,000 per cm, and no gap is given where it ends well below the cells' lowest transitions. The index is at 633 nm, from ε∞ in a finite field, with that spectrum's dispersion.", "check_against_measurements": {"summary": "Against measurements on dense films and bulk glasses of oxides and oxynitrides, this method's mean error, and its root-mean-square error in a change, were: density 1% low and 5% (45 cases); Young's modulus 18% low and 21% (29 cases); index 1% high and 3% (34 cases); dielectric constant κ 3% low and 37% (76 cases); Tauc gap 13% low and 23% (31 cases, and 1 with no value). Over amorphous materials of all sorts, they were 1% high and 2% for 50 bond lengths, and 1% high and 13% for 53 coordination numbers. No formation energy or thermal conductivity was compared.", "properties": {"density": {"bar": "met", "least_change_taken_as_resolved": "12%"}, "Young's modulus": {"bar": "missed, with an error in a change of 21% (23% among films), against a bar of 11% and 64% for predicting no change", "least_change_taken_as_resolved": "26%"}, "refractive index": {"bar": "missed, with an error in a change of 4.1% among films, against a bar of 3.5% and 19% for predicting no change", "least_change_taken_as_resolved": "7%"}, "dielectric constant κ": {"bar": "missed, with an error in a change of 37% (45% among films), against a bar of 15% and 90% for predicting no change", "least_change_taken_as_resolved": "57%"}, "Tauc gap": {"bar": "missed, with an error in a change of 23%, against a bar of 9% and 39% for predicting no change", "least_change_taken_as_resolved": "26%"}, "mean bond length": {"bar": "missed, with an error in a change of 2.7% among films, against a bar of 2% and 22% for predicting no change", "least_change_taken_as_resolved": "4%"}, "mean coordination number": {"bar": "missed, with an error in a change of 13% (15% among films), against a bar of 10% and 69% for predicting no change", "least_change_taken_as_resolved": "17%"}}}, "atoms_in_the_cell": {"Al": 25, "B": 9, "O": 59, "Si": 4}, "density_g_per_cm3": 2.66, "youngs_modulus_gpa": 98.404, "mean_coordination": 4.079, "mean_bond_length_angstrom": 1.701, "formation_energy_ev_per_atom": -3.0, "bulk_modulus_gpa": 73.659, "shear_modulus_gpa": 38.519, "failures": [], "structure_from_the_learned_potential": {"cubic_cell_side_angstrom": 10.47, "positions_angstrom": {"Al": [[8.313, 6.723, 10.046], [5.021, 5.245, 4.981], [4.819, 0.976, 1.236], [0.331, 7.361, 1.46], [3.733, 10.34, 9.427], [1.2, 9.263, 3.263], [5.403, 7.579, 9.299], [3.884, 8.349, 4.526], [1.002, 9.591, 5.863], [7.686, 6.199, 7.649], [1.033, 4.471, 1.735], [3.642, 3.704, 2.288], [5.093, 4.69, 7.784], [7.241, 0.828, 3.432], [7.857, 3.573, 8.678], [0.805, 1.799, 2.284], [3.781, 5.346, 0.183], [9.529, 8.957, 8.075], [5.12, 9.856, 7.026], [7.342, 3.151, 5.723], [8.874, 5.822, 2.553], [3.378, 8.421, 1.046], [4.98, 2.987, 9.978], [7.826, 1.331, 0.52], [4.777, 2.275, 4.219]], "B": [[7.144, 8.906, 0.691], [0.741, 6.958, 6.554], [8.77, 3.142, 2.478], [7.716, 0.782, 7.245], [1.108, 8.773, 9.792], [3.463, 1.449, 6.73], [5.627, 9.184, 2.486], [7.366, 6.756, 4.792], [3.108, 6.175, 6.024]], "O": [[7.702, 6.926, 6.057], [2.633, 5.257, 1.482], [0.847, 0.7, 6.477], [6.172, 1.811, 0.396], [3.894, 5.195, 6.512], [8.672, 4.088, 4.973], [8.67, 10.322, 7.478], [8.145, 1.841, 2.248], [6.42, 0.493, 7.124], [4.885, 9.082, 8.624], [2.637, 2.462, 7.109], [2.303, 9.076, 4.771], [8.697, 4.636, 7.401], [8.412, 7.175, 3.79], [6.285, 6.219, 4.234], [10.09, 3.092, 2.725], [8.034, 2.188, 7.096], [8.98, 6.815, 1.114], [5.882, 6.344, 8.106], [4.777, 4.065, 0.959], [3.594, 6.592, 4.796], [4.109, 1.432, 5.554], [0.471, 2.285, 8.61], [3.65, 0.361, 7.579], [6.059, 4.27, 6.18], [5.823, 0.081, 2.684], [0.77, 7.525, 10.255], [2.422, 9.205, 10.008], [1.945, 8.159, 2.075], [4.458, 8.539, 2.839], [10.382, 6.01, 6.037], [8.057, 9.901, 3.97], [3.872, 1.544, 10.13], [0.22, 9.571, 9.189], [6.091, 3.377, 8.627], [6.933, 7.924, 10.176], [5.021, 8.879, 5.655], [0.391, 3.394, 6.272], [4.453, 9.805, 0.663], [6.578, 2.076, 4.49], [4.264, 1.973, 2.568], [1.256, 0.467, 3.173], [7.777, 10.055, 0.445], [8.09, 4.289, 2.323], [1.989, 3.086, 2.31], [6.645, 8.483, 1.912], [0.312, 4.033, 0.17], [2.075, 6.729, 6.687], [7.759, 5.225, 9.451], [0.203, 5.848, 2.518], [0.364, 8.247, 6.942], [10.349, 8.988, 4.651], [4.212, 7.074, 0.077], [10.01, 8.743, 2.344], [3.947, 4.475, 9.142], [8.746, 7.418, 8.469], [4.365, 4.001, 3.936], [0.2, 1.411, 0.676], [8.689, 2.475, 9.88]], "Si": [[9.085, 8.738, 3.687], [9.725, 4.51, 6.113], [1.038, 2.162, 7.117], [10.402, 2.574, 10.086]]}}, "structure_relaxed_by_dft": {"cubic_cell_side_angstrom": 10.45, "positions_angstrom": {"Al": [[8.296, 6.699, 10.025], [5.003, 5.238, 4.974], [4.819, 0.973, 1.231], [0.329, 7.338, 1.458], [3.729, 10.32, 9.407], [1.191, 9.233, 3.265], [5.391, 7.556, 9.28], [3.868, 8.322, 4.514], [0.998, 9.591, 5.854], [7.669, 6.184, 7.629], [1.022, 4.454, 1.752], [3.637, 3.697, 2.286], [5.082, 4.674, 7.769], [7.234, 0.829, 3.427], [7.846, 3.554, 8.646], [0.804, 1.793, 2.286], [3.769, 5.334, 0.188], [9.509, 8.94, 8.065], [5.107, 9.832, 7.008], [7.339, 3.158, 5.699], [8.846, 5.811, 2.553], [3.375, 8.402, 1.046], [4.975, 2.985, 9.96], [7.817, 1.324, 0.511], [4.776, 2.269, 4.209]], "B": [[7.14, 8.88, 0.691], [0.738, 6.963, 6.551], [8.747, 3.141, 2.463], [7.705, 0.778, 7.223], [1.099, 8.757, 9.787], [3.464, 1.449, 6.716], [5.621, 9.16, 2.483], [7.336, 6.751, 4.786], [3.091, 6.157, 6.023]], "O": [[7.677, 6.924, 6.049], [2.626, 5.24, 1.491], [0.858, 0.724, 6.454], [6.167, 1.808, 0.394], [3.888, 5.181, 6.505], [8.66, 4.102, 4.94], [8.664, 10.298, 7.44], [8.138, 1.829, 2.24], [6.405, 0.486, 7.124], [4.874, 9.058, 8.603], [2.652, 2.476, 7.097], [2.294, 9.052, 4.768], [8.682, 4.629, 7.371], [8.393, 7.156, 3.786], [6.254, 6.218, 4.223], [10.074, 3.1, 2.704], [8.019, 2.189, 7.074], [8.96, 6.808, 1.114], [5.869, 6.325, 8.092], [4.776, 4.062, 0.96], [3.57, 6.573, 4.785], [4.115, 1.421, 5.541], [0.475, 2.309, 8.583], [3.641, 0.356, 7.567], [6.055, 4.269, 6.163], [5.821, 0.077, 2.677], [0.782, 7.494, 10.237], [2.417, 9.193, 9.992], [1.941, 8.142, 2.073], [4.442, 8.523, 2.832], [10.357, 6.03, 6.011], [8.036, 9.88, 3.976], [3.866, 1.54, 10.111], [0.188, 9.554, 9.212], [6.078, 3.362, 8.603], [6.916, 7.9, 10.152], [5.013, 8.846, 5.642], [0.405, 3.415, 6.242], [4.458, 9.783, 0.658], [6.575, 2.083, 4.475], [4.26, 1.966, 2.559], [1.211, 0.462, 3.197], [7.773, 10.031, 0.443], [8.055, 4.282, 2.306], [1.989, 3.071, 2.323], [6.637, 8.452, 1.912], [0.314, 4.034, 0.176], [2.066, 6.708, 6.698], [7.755, 5.2, 9.424], [0.197, 5.835, 2.526], [0.375, 8.256, 6.949], [10.324, 8.96, 4.659], [4.201, 7.059, 0.075], [9.995, 8.722, 2.348], [3.937, 4.463, 9.129], [8.734, 7.399, 8.453], [4.353, 3.99, 3.932], [0.218, 1.41, 0.671], [8.68, 2.466, 9.857]], "Si": [[9.064, 8.715, 3.689], [9.715, 4.527, 6.085], [1.05, 2.188, 7.093], [10.388, 2.576, 10.063]]}}, "run_times": ["melt and quench on the learned potential PET-MAD-S 1.6 (with VASP's single points, to correct its pressure), 6 runs (97 to 100 atoms): 3,723 to 9,417 s each on 4 vCPUs (AMD EPYC).", "r²SCAN+rVV10 relaxation in VASP, 6 runs (97 to 100 atoms): 169 to 481 s each on 16 vCPUs (AMD EPYC, Intel Xeon).", "r²SCAN response to a field in VASP, 4 runs (97 to 100 atoms): 438 to 775 s each on 16 vCPUs (AMD EPYC, Intel Xeon).", "r²SCAN+rVV10 force constants in VASP, 4 runs (97 to 100 atoms): 505 to 705 s each on 16 vCPUs (AMD EPYC).", "r²SCAN+rVV10 elastic constants in VASP, 6 runs (97 to 100 atoms): 574 to 903 s each on 16 vCPUs (AMD EPYC, Intel Xeon).", "HSE06 levels in VASP, 4 runs (97 to 100 atoms): 73 to 138 s each on 16 vCPUs (AMD EPYC, Intel Xeon).", "r²SCAN optical spectrum in VASP, 4 runs (97 to 100 atoms): 297 to 436 s each on 16 vCPUs (AMD EPYC, Intel Xeon)."]}